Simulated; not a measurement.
{"formula": "Rh2S3", "space_group": "Pbcn", "property": "relaxed structure and ground state", "method": {"name": "PBE+D3", "program": "dft", "in_general": "The crystal is relaxed with density functional theory in a plane-wave PAW code, using PBE+D3, with spin. That is PBE, a GGA functional, with the D3(BJ) correction for dispersion forces. DFT starts from a learned potential's guess (PET-MAD or PET-OMat) where that lies near the starting structure, and from the starting structure too where the guess goes far. A few collinear magnetic orders are tried wherever a moment survives, and the relaxation keeps the starting symmetry unless such an order lowers it. All this is at 0 K, for perfectly ordered crystals, without zero-point energy, spin–orbit coupling or a Hubbard U."}, "structure": {"cell": {"a": 8.445, "b": 5.98, "c": 6.118}, "sites": [["Rh", "8d", 0.1077, 0.2486, 0.0323], ["S", "4c", 0, 0.5469, 0.25], ["S", "8d", 0.1518, 0.1093, 0.3932]], "relaxed_in": "PBE+D3", "starting_structure": "a measured one from the Crystallography Open Database", "before_relaxation": {"space_group": "Pbcn", "cell": {"a": 8.462, "b": 5.985, "c": 6.138}, "sites": [["Rh", "8d", 0.1065, 0.2483, 0.0338], ["S", "4c", 0, 0.5475, 0.25], ["S", "8d", 0.1518, 0.1094, 0.393]]}}, "values": {"volume_Å3_per_atom": 15.45, "density_g_per_cm3": 6.49, "formation_energy_eV_per_atom": -0.578, "band_gap_eV": 0.24, "least_direct_gap_eV": 0.24, "magnetic_order": "none"}, "measured": ["Measured at an unlisted temperature: a = 8.462 Å, b = 5.985 Å and c = 6.138 Å (Parthé et al., Acta Crystallographica, 1967; COD 9007492). The relaxed volume is 0.6% smaller. In the measured cell, the relaxed fractional coordinates put every atom within 0.02 Å of its measured place."], "notes_on_the_results": {"notes": ["Relaxed Rh₂S₃: space group Pbcn, 20 atoms in the primitive cell, 15.45 Å³ per atom, 6.49 g/cm³", "Neighbours: Rh has 6 S at 2.30 to 2.40 Å [RhS₆ octahedron, angles 79 to 109°]. S1 has 4 Rh (2 at 2.30 and 2 at 2.40 Å). S2 has 4 Rh (1 at 2.33, 1 at 2.36 and 2 at 2.39 Å). The shortest Rh–Rh distance is 3.23 Å.", "Formation energy: −0.578 eV per atom, from fcc Rh (space group Fm-3m) and orthorhombic S₈ (space group Fddd).", "Magnetism: no moments survive from a start with parallel spins.", "Band gap (PBE+D3): 0.24 eV, direct, at Γ. The conduction bands are as low at a point near k = (0, 0.14, 0), to within 0.01 eV. Here k is in the reciprocal axes of the conventional cell."]}, "run_times": {"this_calculation": ["PBE+D3 single point, 5 runs (20 atoms): from 2 s (36 k-points, light settings) to 12 s (36 k-points, spin-polarised) on 4 vCPUs (AMD EPYC), summing to 34 s.", "PBE+D3 relaxation (20 atoms, 72 k-points, 5 steps): 21 s on 16 vCPUs (Intel Xeon).", "PBE+D3 single point with band energies (20 atoms, 72 k-points, bands at 108 k-points): 10 s on 16 vCPUs (AMD EPYC).", "PBE+D3 single point with band energies (20 atoms, 72 k-points, bands at 11 k-points): 10 s on 4 vCPUs (AMD EPYC).", "s-dftd3, D3 dispersion energies at several volumes (20 atoms): 1 s on 4 vCPUs (AMD EPYC).", "Together these used 11 vCPU-minutes."]}}